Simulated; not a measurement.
{"formula": "BeZnGe2As4", "space_group": "I-4", "property": "point defect", "of": {"defect": "interstitial H"}, "method": {"name": "r²SCAN supercell at one k-point, searched from several starting structures in PBEsol, corrected for its size, and set against HSE06's band edges", "program": "VASP 6.6.1, with our DFT code for the band edges and the permittivity, and pydefect 0.10.1 for the correction", "known_error": "Hydrogen's levels were 0.07 eV from measured ones on average in eight semiconductors; formation energies were 0.5 eV off for Schottky and Frenkel pairs, nearly all in halides, and a like calculation of neutral oxygen vacancies was 0.8 eV off."}, "notes": ["Charges from +1 to −1 were calculated, in a supercell of 48 atoms whose images lie 10.3 Å apart. There, at one mean-value k-point, away from Γ, VASP relaxed ten defect structures with PBEsol, and then, with r²SCAN, the best at each charge that the defect held. A relaxation stops, often at its first step in the second functional, once it is predicted to gain under 4 meV more in the first or 8 meV in the second, and that gain is counted. One that runs out of steps may have up to 50 meV left. The size correction (after Kumagai and Oba) uses a static permittivity of 13.4 to 13.7 by axis.", "H₂ is taken as no richer than at 1000 K and 1 bar, and all else is at 0 K.", "Only its likeliest places were calculated, so a lower one may have been missed. Only the nearest neighbours are listed, so longer bonds may be left out."], "structure": {"cell": {"a": 5.53, "c": 11.049}, "sites": [["Be", "2a", 0, 0, 0], ["Zn", "2c", 0, 0.5, 0.25], ["Ge", "2b", 0, 0, 0.5], ["Ge", "2d", 0, 0.5, 0.75], ["As", "8g", 0.2363, 0.2369, 0.12]], "relaxed_in": "r²SCAN", "starting_structure": "a calculated one from the Open Quantum Materials Database"}, "values": {"host_band_gap_eV": 1.3, "stable_charges": [1, -1], "transition_levels": [{"charges": "+1/-1", "above_valence_band_eV": 0.84, "below_conduction_band_eV": 0.46}], "formation_energy_with_fermi_level_at_valence_band_top_eV": {"+1": 1.35, "-1": 3.03}, "formation_energy_with_fermi_level_in_mid_gap_eV": 2.0, "growth_for_these_energies": {"favours_the_defect": "most", "chemical_potentials_from_elements_at_0_K_eV": {"H": -0.71}, "in_equilibrium_with": ["H₂ gas at 1000 K and 1 bar"]}}, "ground_state": {"method": "r²SCAN", "program": "our DFT code", "energy_above_hull_meV_per_atom": 9, "magnetic_order": "none"}, "notes_on_the_results": {"notes": ["Aligned by the mean electrostatic potential, HSE06's valence-band top lies 0.19 eV below r²SCAN's, and its conduction-band bottom 0.20 eV above r²SCAN's, whose gap is 0.91 eV with the supercell's settings. Unless it is said below, a deep level stays put while those edges move, so its depth changes by that edge's shift.", "The level (+1/−1) takes more than one electron at once (negative U), and there the charge 0 lies 0.45 eV higher by a hydrogen-like estimate.", "At a charge of +1, it has 1 As at 1.53 Å and 1 Zn at 1.83 Å. At a charge of −1, it has 1 As at 1.60 Å.", "The remaining notes are on the crystal's structure and ground state.", "At its size, the gap in r²SCAN is typically 20 to 40% too narrow, by our tests, and can be under half the real one."]}, "run_times": {"this_property": ["Our DFT code, r²SCAN single point (8 atoms, 4×4×4 k-mesh): 8 s on 4 vCPUs (AMD EPYC).", "Our DFT code, HSE06 single point with band energies (8 atoms, 5×5×5 k-mesh, bands at 3 k-points): 98 s on 16 vCPUs (AMD EPYC).", "Our DFT code, r²SCAN single point with band energies (8 atoms, 128 k-points, bands at 4 k-points): 11 s on 4 vCPUs (AMD EPYC).", "Our DFT code, r²SCAN DFPT Γ-point phonons, permittivity and Born charges with their ground state (8 atoms, 128 k-points, 432-point k-mesh for the density and further k-points of its own for the field's response): 2.1 min on 16 vCPUs (AMD EPYC).", "pydefect, finite-size charge corrections, 10 runs: 2 to 3 s each on 4 vCPUs (AMD EPYC), summing to 26 s.", "Its runs, timed or not, include those on the perfect crystal, and any on an element, but not those behind its hull of competing phases."]}}